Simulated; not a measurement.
{"material": "amorphous Ti₀.₆Si₀.₄O₂ on 4H-SiC", "family": "amorphous insulators on GaN and silicon carbide", "design": {"channel": "4H-SiC", "host": "Ti", "guest": "Si", "share": 0.4, "nitrogen": 0}, "what": "one periodic stack of amorphous Ti₀.₆Si₀.₄O₂ and 4H-SiC(0001), with two interfaces", "formula": "Ti21C120H24O82Si134", "method": "Quenched from the melt with the learned potential PET-MAD, and partly relaxed in r²SCAN with the channel's inner planes held. The barriers use this stack's line-up, HSE06 edges for the channel, and dielectric-dependent PBE0 edges for the vibrating glass. The channel is two mirrored halves, whose backs are capped with hydrogen and face each other across a gap.", "check_against_measurements": {"summary": "Barriers for holes were compared with 18 photoemission values from three groups, mostly of simple oxides on GaN. A change of insulator within one group's values was 0.63 eV off, against 1.03 eV for predicting no change, but among the metal oxides alone it was hardly better than predicting no change. Barriers for electrons failed the same check (1.6 eV off, no better than no change), and oxynitrides, the interface's own dipole and the other properties are unchecked.", "properties": {"barrier for holes": {"bar": "missed, with an error in a change of 0.63 eV, where 0.5 was allowed and predicting no change gives 1.03", "least_change_taken_as_resolved": "0.65 eV"}}, "failed": {"barrier for electrons": "an error in a change of 1.63 eV, against a bar of 0.50 and 1.60 for predicting no change"}}, "caveats": ["The hybrid's gaps of these glasses can miss those of real films by about 2 eV either way. Silica's is 9.9 eV against a measured 8.9 (Afanas'ev and Stesmans, 2000), and MgO's barriers on GaN are 2.3 eV for holes and 0.1 for electrons, against a measured 1.2 and 2.8 (Supardan and colleagues, 2019)."], "caution": "Some of these results are doubtful; see the notes after them.", "quench_ps": 13.8, "barriers_ev": {"electrons": 0.155, "holes": 2.826}, "r2scan_gap_at_one_k_point_ev": 1.889, "largest_force_left_ev_angstrom": 0.085, "structure_from_learned_potential": {"lattice_angstrom": [[9.228, 5.328, 0.0], [-9.228, 5.328, 0.0], [0.0, 0.0, 45.51]], "sites_fractional": [["Si", 0.9972, 0.499, 0.6027], ["Si", 0.1664, 0.8421, 0.6034], ["Si", 0.9963, 0.0032, 0.6042], ["Si", 0.1589, 0.3351, 0.6026], ["Si", 0.3302, 0.67, 0.6017], ["Si", 0.334, 0.1772, 0.604], ["Si", 0.4984, 0.504, 0.6007], ["Si", 0.6644, 0.8314, 0.6011], ["Si", 0.4996, 0.9976, 0.6039], ["Si", 0.664, 0.3325, 0.6011], ["Si", 0.8337, 0.6644, 0.6018], ["Si", 0.8305, 0.1683, 0.5998], ["C", 0.1628, 0.6708, 0.5894], ["C", 0.3359, 0.0065, 0.5904], ["C", 0.1641, 0.1683, 0.5895], ["C", 0.3293, 0.5014, 0.5886], ["C", 0.4989, 0.8343, 0.588], ["C", 0.4993, 0.3374, 0.5881], ["C", 0.6683, 0.6675, 0.5876], ["C", 0.8306, 0.9998, 0.5885], ["C", 0.6612, 0.1641, 0.5879], ["C", 0.8317, 0.4988, 0.5881], ["C", 0.9979, 0.8363, 0.5894], ["C", 0.9964, 0.3349, 0.5868], ["Si", 0.1657, 0.6674, 0.5474], ["Si", 0.3342, 0.0015, 0.5478], ["Si", 0.1661, 0.1666, 0.5476], ["Si", 0.3322, 0.5, 0.547], ["Si", 0.4999, 0.834, 0.5468], ["Si", 0.4995, 0.3337, 0.5468], ["Si", 0.6672, 0.6667, 0.5465], ["Si", 0.8332, 0.9998, 0.5469], ["Si", 0.6651, 0.1657, 0.5467], ["Si", 0.8332, 0.4996, 0.5468], ["Si", 0.9998, 0.8341, 0.5474], ["Si", 0.9996, 0.3339, 0.5463], ["C", 0.1667, 0.5, 0.5331], ["C", 0.3333, 0.8333, 0.5331], ["C", 0.1667, 1.0, 0.5331], ["C", 0.3333, 0.3333, 0.5331], ["C", 0.5, 0.6667, 0.5331], ["C", 0.5, 0.1667, 0.5331], ["C", 0.6667, 0.5, 0.5331], ["C", 0.8333, 0.8333, 0.5331], ["C", 0.6667, 1.0, 0.5331], ["C", 0.8333, 0.3333, 0.5331], ["C", 0.0, 0.6667, 0.5331], ["C", 0.0, 0.1667, 0.5331], ["Si", 0.1667, 0.5, 0.4915], ["Si", 0.3333, 0.8333, 0.4915], ["Si", 0.1667, 1.0, 0.4915], ["Si", 0.3333, 0.3333, 0.4915], ["Si", 0.5, 0.6667, 0.4915], ["Si", 0.5, 0.1667, 0.4915], ["Si", 0.6667, 0.5, 0.4915], ["Si", 0.8333, 0.8333, 0.4915], ["Si", 0.6667, 1.0, 0.4915], ["Si", 0.8333, 0.3333, 0.4915], ["Si", 0.0, 0.6667, 0.4915], ["Si", 0.0, 0.1667, 0.4915], ["C", 0.1667, 0.6667, 0.4776], ["C", 0.3333, 0.0, 0.4776], ["C", 0.1667, 0.1667, 0.4776], ["C", 0.3333, 0.5, 0.4776], ["C", 0.5, 0.8333, 0.4776], ["C", 0.5, 0.3333, 0.4776], ["C", 0.6667, 0.6667, 0.4776], ["C", 0.8333, 0.0, 0.4776], ["C", 0.6667, 0.1667, 0.4776], ["C", 0.8333, 0.5, 0.4776], ["C", 0.0, 0.8333, 0.4776], ["C", 0.0, 0.3333, 0.4776], ["Si", 0.1667, 0.6667, 0.4362], ["Si", 0.3333, 0.0, 0.4362], ["Si", 0.1667, 0.1667, 0.4362], ["Si", 0.3333, 0.5, 0.4362], ["Si", 0.5, 0.8333, 0.4362], ["Si", 0.5, 0.3333, 0.4362], ["Si", 0.6667, 0.6667, 0.4362], ["Si", 0.8333, 0.0, 0.4362], ["Si", 0.6667, 0.1667, 0.4362], ["Si", 0.8333, 0.5, 0.4362], ["Si", 0.0, 0.8333, 0.4362], ["Si", 0.0, 0.3333, 0.4362], ["C", 1.0, 0.5, 0.4225], ["C", 0.1667, 0.8333, 0.4225], ["C", 0.0, 0.0, 0.4225], ["C", 0.1667, 0.3333, 0.4225], ["C", 0.3333, 0.6667, 0.4225], ["C", 0.3333, 0.1667, 0.4225], ["C", 0.5, 0.5, 0.4225], ["C", 0.6667, 0.8333, 0.4225], ["C", 0.5, 1.0, 0.4225], ["C", 0.6667, 0.3333, 0.4225], ["C", 0.8333, 0.6667, 0.4225], ["C", 0.8333, 0.1667, 0.4225], ["Si", 1.0, 0.5, 0.3809], ["Si", 0.1667, 0.8333, 0.3809], ["Si", 0.0, 0.0, 0.3809], ["Si", 0.1667, 0.3333, 0.3809], ["Si", 0.3333, 0.6667, 0.3809], ["Si", 0.3333, 0.1667, 0.3809], ["Si", 0.5, 0.5, 0.3809], ["Si", 0.6667, 0.8333, 0.3809], ["Si", 0.5, 1.0, 0.3809], ["Si", 0.6667, 0.3333, 0.3809], ["Si", 0.8333, 0.6667, 0.3809], ["Si", 0.8333, 0.1667, 0.3809], ["C", 0.1667, 0.6667, 0.367], ["C", 0.3333, 0.0, 0.367], ["C", 0.1667, 0.1667, 0.367], ["C", 0.3333, 0.5, 0.367], ["C", 0.5, 0.8333, 0.367], ["C", 0.5, 0.3333, 0.367], ["C", 0.6667, 0.6667, 0.367], ["C", 0.8333, 0.0, 0.367], ["C", 0.6667, 0.1667, 0.367], ["C", 0.8333, 0.5, 0.367], ["C", 0.0, 0.8333, 0.367], ["C", 0.0, 0.3333, 0.367], ["H", 0.1667, 0.6667, 0.3435], ["H", 0.3333, 0.0, 0.3435], ["H", 0.1667, 0.1667, 0.3435], ["H", 0.3333, 0.5, 0.3435], ["H", 0.5, 0.8333, 0.3435], ["H", 0.5, 0.3333, 0.3435], ["H", 0.6667, 0.6667, 0.3435], ["H", 0.8333, 0.0, 0.3435], ["H", 0.6667, 0.1667, 0.3435], ["H", 0.8333, 0.5, 0.3435], ["H", 0.0, 0.8333, 0.3435], ["H", 0.0, 0.3333, 0.3435], ["Si", 0.9977, 0.5002, 0.9992], ["Si", 0.1687, 0.8389, 0.9986], ["Si", 0.9992, 0.9991, 0.9993], ["Si", 0.1663, 0.3355, 0.9991], ["Si", 0.3391, 0.6746, 0.9995], ["Si", 0.3298, 0.1662, 0.9989], ["Si", 0.5031, 0.5036, 0.997], ["Si", 0.6678, 0.8384, 0.0022], ["Si", 0.5019, 0.0052, 0.0027], ["Si", 0.6672, 0.3356, 0.0004], ["Si", 0.8358, 0.6689, 0.0007], ["Si", 0.8339, 0.1726, 0.9997], ["C", 0.1672, 0.6689, 0.0116], ["C", 0.3333, 0.003, 0.0141], ["C", 0.1647, 0.1678, 0.0132], ["C", 0.3358, 0.5037, 0.0119], ["C", 0.5012, 0.8369, 0.0159], ["C", 0.4987, 0.3352, 0.0121], ["C", 0.6673, 0.6689, 0.0133], ["C", 0.8361, 0.0055, 0.0133], ["C", 0.6687, 0.171, 0.0149], ["C", 0.8337, 0.5022, 0.0143], ["C", 0.002, 0.8356, 0.0141], ["C", 0.0014, 0.3365, 0.0138], ["Si", 0.1665, 0.667, 0.0544], ["Si", 0.3328, 0.0005, 0.0554], ["Si", 0.1661, 0.1666, 0.0549], ["Si", 0.334, 0.5007, 0.0544], ["Si", 0.4999, 0.8335, 0.0563], ["Si", 0.4995, 0.3337, 0.0545], ["Si", 0.6663, 0.6663, 0.0551], ["Si", 0.8343, 0.0015, 0.0552], ["Si", 0.6674, 0.1676, 0.0558], ["Si", 0.8336, 0.5004, 0.0554], ["Si", 0.0007, 0.8339, 0.0553], ["Si", 0.0003, 0.3338, 0.0551], ["C", 0.1667, 0.5, 0.069], ["C", 0.3333, 0.8333, 0.069], ["C", 0.1667, 1.0, 0.069], ["C", 0.3333, 0.3333, 0.069], ["C", 0.5, 0.6667, 0.069], ["C", 0.5, 0.1667, 0.069], ["C", 0.6667, 0.5, 0.069], ["C", 0.8333, 0.8333, 0.069], ["C", 0.6667, 1.0, 0.069], ["C", 0.8333, 0.3333, 0.069], ["C", 0.0, 0.6667, 0.069], ["C", 0.0, 0.1667, 0.069], ["Si", 0.1667, 0.5, 0.1107], ["Si", 0.3333, 0.8333, 0.1107], ["Si", 0.1667, 1.0, 0.1107], ["Si", 0.3333, 0.3333, 0.1107], ["Si", 0.5, 0.6667, 0.1107], ["Si", 0.5, 0.1667, 0.1107], ["Si", 0.6667, 0.5, 0.1107], ["Si", 0.8333, 0.8333, 0.1107], ["Si", 0.6667, 1.0, 0.1107], ["Si", 0.8333, 0.3333, 0.1107], ["Si", 0.0, 0.6667, 0.1107], ["Si", 0.0, 0.1667, 0.1107], ["C", 0.1667, 0.6667, 0.1245], ["C", 0.3333, 0.0, 0.1245], ["C", 0.1667, 0.1667, 0.1245], ["C", 0.3333, 0.5, 0.1245], ["C", 0.5, 0.8333, 0.1245], ["C", 0.5, 0.3333, 0.1245], ["C", 0.6667, 0.6667, 0.1245], ["C", 0.8333, 0.0, 0.1245], ["C", 0.6667, 0.1667, 0.1245], ["C", 0.8333, 0.5, 0.1245], ["C", 0.0, 0.8333, 0.1245], ["C", 0.0, 0.3333, 0.1245], ["Si", 0.1667, 0.6667, 0.166], ["Si", 0.3333, 0.0, 0.166], ["Si", 0.1667, 0.1667, 0.166], ["Si", 0.3333, 0.5, 0.166], ["Si", 0.5, 0.8333, 0.166], ["Si", 0.5, 0.3333, 0.166], ["Si", 0.6667, 0.6667, 0.166], ["Si", 0.8333, 0.0, 0.166], ["Si", 0.6667, 0.1667, 0.166], ["Si", 0.8333, 0.5, 0.166], ["Si", 0.0, 0.8333, 0.166], ["Si", 0.0, 0.3333, 0.166], ["C", 1.0, 0.5, 0.1797], ["C", 0.1667, 0.8333, 0.1797], ["C", 0.0, 0.0, 0.1797], ["C", 0.1667, 0.3333, 0.1797], ["C", 0.3333, 0.6667, 0.1797], ["C", 0.3333, 0.1667, 0.1797], ["C", 0.5, 0.5, 0.1797], ["C", 0.6667, 0.8333, 0.1797], ["C", 0.5, 1.0, 0.1797], ["C", 0.6667, 0.3333, 0.1797], ["C", 0.8333, 0.6667, 0.1797], ["C", 0.8333, 0.1667, 0.1797], ["Si", 1.0, 0.5, 0.2213], ["Si", 0.1667, 0.8333, 0.2213], ["Si", 0.0, 0.0, 0.2213], ["Si", 0.1667, 0.3333, 0.2213], ["Si", 0.3333, 0.6667, 0.2213], ["Si", 0.3333, 0.1667, 0.2213], ["Si", 0.5, 0.5, 0.2213], ["Si", 0.6667, 0.8333, 0.2213], ["Si", 0.5, 1.0, 0.2213], ["Si", 0.6667, 0.3333, 0.2213], ["Si", 0.8333, 0.6667, 0.2213], ["Si", 0.8333, 0.1667, 0.2213], ["C", 0.1667, 0.6667, 0.2352], ["C", 0.3333, 0.0, 0.2352], ["C", 0.1667, 0.1667, 0.2352], ["C", 0.3333, 0.5, 0.2352], ["C", 0.5, 0.8333, 0.2352], ["C", 0.5, 0.3333, 0.2352], ["C", 0.6667, 0.6667, 0.2352], ["C", 0.8333, 0.0, 0.2352], ["C", 0.6667, 0.1667, 0.2352], ["C", 0.8333, 0.5, 0.2352], ["C", 0.0, 0.8333, 0.2352], ["C", 0.0, 0.3333, 0.2352], ["H", 0.1667, 0.6667, 0.2587], ["H", 0.3333, 0.0, 0.2587], ["H", 0.1667, 0.1667, 0.2587], ["H", 0.3333, 0.5, 0.2587], ["H", 0.5, 0.8333, 0.2587], ["H", 0.5, 0.3333, 0.2587], ["H", 0.6667, 0.6667, 0.2587], ["H", 0.8333, 0.0, 0.2587], ["H", 0.6667, 0.1667, 0.2587], ["H", 0.8333, 0.5, 0.2587], ["H", 0.0, 0.8333, 0.2587], ["H", 0.0, 0.3333, 0.2587], ["Ti", 0.3836, 0.3564, 0.8274], ["O", 0.7252, 0.0659, 0.7497], ["O", 0.6844, 0.3348, 0.9647], ["O", 0.504, 0.5221, 0.6365], ["Si", 0.7906, 0.4702, 0.7274], ["Ti", 0.3251, 0.8628, 0.8496], ["O", 0.4045, 0.5283, 0.8462], ["O", 0.5101, 0.9981, 0.9669], ["Ti", 0.1251, 0.0408, 0.7413], ["O", 0.4238, 0.3837, 0.6913], ["O", 0.7274, 0.3421, 0.8561], ["O", 0.4446, 0.2498, 0.8053], ["O", 0.3819, 0.5187, 0.7388], ["O", 0.7947, 0.2619, 0.6835], ["Si", 0.6452, 0.6149, 0.8046], ["O", 0.3236, 0.0587, 0.907], ["O", 0.9901, 0.4845, 0.6386], ["O", 0.4717, 0.0473, 0.7551], ["O", 0.3453, 0.2129, 0.639], ["Ti", 0.9848, 0.8123, 0.8661], ["O", 0.3192, 0.7751, 0.8842], ["O", 0.1264, 0.1223, 0.9136], ["O", 0.9702, 0.8, 0.6843], ["O", 0.0487, 0.9209, 0.7726], ["O", 0.2376, 0.9585, 0.7228], ["O", 0.9991, 0.3534, 0.8472], ["O", 0.1767, 0.8937, 0.8558], ["Si", 0.5731, 0.664, 0.657], ["O", 0.1947, 0.0968, 0.6848], ["Si", 0.7199, 0.4896, 0.8642], ["Ti", 0.8717, 0.8113, 0.938], ["O", 0.36, 0.7407, 0.8244], ["O", 0.4667, 0.91, 0.7078], ["O", 0.6595, 0.8528, 0.9663], ["Ti", 0.7722, 0.9552, 0.8515], ["O", 0.7773, 0.1023, 0.8732], ["O", 0.9838, 0.0069, 0.6399], ["Ti", 0.5411, 0.5435, 0.9205], ["O", 0.4824, 0.5059, 0.7928], ["O", 0.6309, 0.7542, 0.8186], ["O", 0.1341, 0.4924, 0.7674], ["O", 0.9712, 0.4771, 0.9634], ["O", 0.8414, 0.674, 0.9649], ["O", 0.6852, 0.6495, 0.6798], ["Si", 0.4573, 0.767, 0.8957], ["Si", 0.8345, 0.6456, 0.673], ["O", 0.4809, 0.0356, 0.8418], ["O", 0.7169, 0.3052, 0.7395], ["Si", 0.3612, 0.9155, 0.7337], ["O", 0.2117, 0.3303, 0.805], ["O", 0.658, 0.5223, 0.8328], ["O", 0.8066, 0.3354, 0.9148], ["O", 0.6566, 0.3172, 0.6368], ["O", 0.6402, 0.7553, 0.7317], ["O", 0.8997, 0.071, 0.8234], ["Ti", 0.3084, 0.198, 0.8862], ["O", 0.9883, 0.9777, 0.9631], ["Ti", 0.6325, 0.1809, 0.6635], ["Ti", 0.973, 0.0499, 0.6795], ["Ti", 0.1635, 0.3013, 0.924], ["O", 0.9479, 0.8157, 0.8263], ["Ti", 0.0625, 0.2415, 0.8325], ["O", 0.3737, 0.712, 0.964], ["O", 0.0501, 0.6868, 0.7899], ["O", 0.0264, 0.2308, 0.6865], ["O", 0.0147, 0.8394, 0.9128], ["O", 0.6522, 0.8092, 0.637], ["O", 0.6292, 0.4848, 0.8928], ["O", 0.1915, 0.2284, 0.7505], ["O", 0.1714, 0.8761, 0.6388], ["Ti", 0.4032, 0.8046, 0.671], ["Si", 0.6476, 0.1577, 0.7597], ["O", 0.7876, 0.6763, 0.7839], ["Ti", 0.1924, 0.0021, 0.9366], ["Si", 0.1001, 0.6248, 0.7616], ["Ti", 0.8746, 0.2934, 0.8803], ["O", 0.8377, 0.6482, 0.6376], ["O", 0.9541, 0.9914, 0.7232], ["Si", 0.3637, 0.2305, 0.6751], ["O", 0.8305, 0.1946, 0.9638], ["O", 0.474, 0.1683, 0.6828], ["Si", 0.5198, 0.8626, 0.9536], ["O", 0.8863, 0.6178, 0.8691], ["O", 0.3067, 0.1482, 0.9635], ["O", 0.9549, 0.5649, 0.7408], ["O", 0.1747, 0.858, 0.963], ["O", 0.4207, 0.6141, 0.909], ["O", 0.5585, 0.8046, 0.8652], ["O", 0.0385, 0.3264, 0.903], ["Ti", 0.5692, 0.2172, 0.8267], ["O", 0.5091, 0.9895, 0.6414], ["O", 0.2541, 0.7582, 0.7492], ["Ti", 0.7477, 0.941, 0.725], ["Ti", 0.5374, 0.5581, 0.7167], ["O", 0.1302, 0.3351, 0.6372], ["Si", 0.9612, 0.7754, 0.7931], ["Ti", 0.1637, 0.8948, 0.6785], ["O", 0.8749, 0.9047, 0.8726], ["Ti", 0.9648, 0.3192, 0.6588], ["O", 0.4511, 0.2737, 0.8581], ["O", 0.7745, 0.9712, 0.6859], ["O", 0.8232, 0.1728, 0.6357], ["O", 0.668, 0.2021, 0.7945], ["O", 0.3388, 0.6939, 0.6369], ["O", 0.4706, 0.675, 0.6819], ["Si", 0.8249, 0.336, 0.9496], ["O", 0.8245, 0.5137, 0.6919], ["O", 0.514, 0.5087, 0.9611], ["O", 0.1622, 0.3344, 0.9634], ["O", 0.7016, 0.7271, 0.9195], ["Si", 0.4723, 0.6927, 0.8363], ["O", 0.544, 0.8938, 0.9191], ["O", 0.3543, 0.3559, 0.9095], ["Ti", 0.2538, 0.4123, 0.7659], ["O", 0.2263, 0.7647, 0.6829], ["O", 0.6656, 0.5139, 0.7334], ["O", 0.1953, 0.2203, 0.8546]]}, "structure_after_r2scan": {"lattice_angstrom": [[9.228, 5.328, 0.0], [-9.228, 5.328, 0.0], [0.0, 0.0, 45.51]], "sites_fractional": [["Si", 0.9964, 0.4959, 0.6027], ["Si", 0.1657, 0.8382, 0.603], ["Si", 0.9957, 0.9997, 0.6041], ["Si", 0.1587, 0.332, 0.6025], ["Si", 0.3301, 0.6667, 0.6015], ["Si", 0.333, 0.1734, 0.604], ["Si", 0.4977, 0.5004, 0.6008], ["Si", 0.6629, 0.8273, 0.6015], ["Si", 0.4991, 0.9946, 0.6036], ["Si", 0.6633, 0.3299, 0.6013], ["Si", 0.8327, 0.6612, 0.6018], ["Si", 0.8298, 0.1653, 0.5998], ["C", 0.1626, 0.6676, 0.5895], ["C", 0.3351, 0.0037, 0.5904], ["C", 0.1637, 0.1655, 0.5896], ["C", 0.329, 0.4985, 0.5886], ["C", 0.4987, 0.8316, 0.5881], ["C", 0.4985, 0.3342, 0.5884], ["C", 0.6675, 0.6646, 0.5878], ["C", 0.8295, 0.9966, 0.5889], ["C", 0.6613, 0.1622, 0.588], ["C", 0.8311, 0.4962, 0.5882], ["C", 0.9971, 0.8331, 0.5895], ["C", 0.996, 0.3321, 0.5869], ["Si", 0.1654, 0.6667, 0.5473], ["Si", 0.3341, 0.0011, 0.5477], ["Si", 0.166, 0.1662, 0.5476], ["Si", 0.3321, 0.4993, 0.547], ["Si", 0.5, 0.8335, 0.5468], ["Si", 0.4995, 0.3333, 0.5469], ["Si", 0.6672, 0.6663, 0.5466], ["Si", 0.8329, 0.9991, 0.547], ["Si", 0.6651, 0.1654, 0.5466], ["Si", 0.8331, 0.4991, 0.5468], ["Si", 0.9995, 0.8335, 0.5474], ["Si", 0.9994, 0.3334, 0.5463], ["C", 0.1667, 0.5, 0.5331], ["C", 0.3333, 0.8333, 0.5331], ["C", 0.1667, 1.0, 0.5331], ["C", 0.3333, 0.3333, 0.5331], ["C", 0.5, 0.6667, 0.5331], ["C", 0.5, 0.1667, 0.5331], ["C", 0.6667, 0.5, 0.5331], ["C", 0.8333, 0.8333, 0.5331], ["C", 0.6667, 1.0, 0.5331], ["C", 0.8333, 0.3333, 0.5331], ["C", 0.0, 0.6667, 0.5331], ["C", 0.0, 0.1667, 0.5331], ["Si", 0.1667, 0.5, 0.4915], ["Si", 0.3333, 0.8333, 0.4915], ["Si", 0.1667, 1.0, 0.4915], ["Si", 0.3333, 0.3333, 0.4915], ["Si", 0.5, 0.6667, 0.4915], ["Si", 0.5, 0.1667, 0.4915], ["Si", 0.6667, 0.5, 0.4915], ["Si", 0.8333, 0.8333, 0.4915], ["Si", 0.6667, 1.0, 0.4915], ["Si", 0.8333, 0.3333, 0.4915], ["Si", 0.0, 0.6667, 0.4915], ["Si", 0.0, 0.1667, 0.4915], ["C", 0.1667, 0.6667, 0.4776], ["C", 0.3333, 0.0, 0.4776], ["C", 0.1667, 0.1667, 0.4776], ["C", 0.3333, 0.5, 0.4776], ["C", 0.5, 0.8333, 0.4776], ["C", 0.5, 0.3333, 0.4776], ["C", 0.6667, 0.6667, 0.4776], ["C", 0.8333, 0.0, 0.4776], ["C", 0.6667, 0.1667, 0.4776], ["C", 0.8333, 0.5, 0.4776], ["C", 0.0, 0.8333, 0.4776], ["C", 0.0, 0.3333, 0.4776], ["Si", 0.1667, 0.6667, 0.4362], ["Si", 0.3333, 0.0, 0.4362], ["Si", 0.1667, 0.1667, 0.4362], ["Si", 0.3333, 0.5, 0.4362], ["Si", 0.5, 0.8333, 0.4362], ["Si", 0.5, 0.3333, 0.4362], ["Si", 0.6667, 0.6667, 0.4362], ["Si", 0.8333, 0.0, 0.4362], ["Si", 0.6667, 0.1667, 0.4362], ["Si", 0.8333, 0.5, 0.4362], ["Si", 0.0, 0.8333, 0.4362], ["Si", 0.0, 0.3333, 0.4362], ["C", 1.0, 0.5, 0.4225], ["C", 0.1667, 0.8333, 0.4225], ["C", 0.0, 0.0, 0.4225], ["C", 0.1667, 0.3333, 0.4225], ["C", 0.3333, 0.6667, 0.4225], ["C", 0.3333, 0.1667, 0.4225], ["C", 0.5, 0.5, 0.4225], ["C", 0.6667, 0.8333, 0.4225], ["C", 0.5, 1.0, 0.4225], ["C", 0.6667, 0.3333, 0.4225], ["C", 0.8333, 0.6667, 0.4225], ["C", 0.8333, 0.1667, 0.4225], ["Si", 1.0, 0.5, 0.3809], ["Si", 0.1667, 0.8333, 0.3809], ["Si", 0.0, 0.0, 0.3809], ["Si", 0.1667, 0.3333, 0.3809], ["Si", 0.3333, 0.6667, 0.3809], ["Si", 0.3333, 0.1667, 0.3809], ["Si", 0.5, 0.5, 0.3809], ["Si", 0.6667, 0.8333, 0.3809], ["Si", 0.5, 1.0, 0.3809], ["Si", 0.6667, 0.3333, 0.3809], ["Si", 0.8333, 0.6667, 0.3809], ["Si", 0.8333, 0.1667, 0.3809], ["C", 0.1667, 0.6667, 0.367], ["C", 0.3333, 0.0, 0.367], ["C", 0.1667, 0.1667, 0.367], ["C", 0.3333, 0.5, 0.367], ["C", 0.5, 0.8333, 0.367], ["C", 0.5, 0.3333, 0.367], ["C", 0.6667, 0.6667, 0.367], ["C", 0.8333, 0.0, 0.367], ["C", 0.6667, 0.1667, 0.367], ["C", 0.8333, 0.5, 0.367], ["C", 0.0, 0.8333, 0.367], ["C", 0.0, 0.3333, 0.367], ["H", 0.1667, 0.6667, 0.3435], ["H", 0.3333, 0.0, 0.3435], ["H", 0.1667, 0.1667, 0.3435], ["H", 0.3333, 0.5, 0.3435], ["H", 0.5, 0.8333, 0.3435], ["H", 0.5, 0.3333, 0.3435], ["H", 0.6667, 0.6667, 0.3435], ["H", 0.8333, 0.0, 0.3435], ["H", 0.6667, 0.1667, 0.3435], ["H", 0.8333, 0.5, 0.3435], ["H", 0.0, 0.8333, 0.3435], ["H", 0.0, 0.3333, 0.3435], ["Si", 0.9989, 0.4978, 0.9994], ["Si", 0.1702, 0.8364, 0.9993], ["Si", 0.0003, 0.9967, 0.9992], ["Si", 0.1678, 0.3333, 0.9992], ["Si", 0.3392, 0.6716, 0.9997], ["Si", 0.3317, 0.1645, 0.9994], ["Si", 0.505, 0.5013, 0.9976], ["Si", 0.6682, 0.8358, 0.0021], ["Si", 0.5028, 0.0027, 0.0024], ["Si", 0.6691, 0.3333, 0.0], ["Si", 0.8373, 0.667, 0.0008], ["Si", 0.835, 0.1695, 0.0001], ["C", 0.1679, 0.6665, 0.0118], ["C", 0.3351, 0.0014, 0.0142], ["C", 0.1659, 0.1658, 0.0131], ["C", 0.3369, 0.5016, 0.0119], ["C", 0.5017, 0.8347, 0.0158], ["C", 0.5007, 0.3331, 0.0121], ["C", 0.669, 0.6675, 0.0133], ["C", 0.8369, 0.0026, 0.0132], ["C", 0.669, 0.1685, 0.0147], ["C", 0.8346, 0.5003, 0.0141], ["C", 0.003, 0.8337, 0.0141], ["C", 0.0029, 0.3343, 0.0138], ["Si", 0.1666, 0.6663, 0.0545], ["Si", 0.3333, 0.0003, 0.0554], ["Si", 0.166, 0.1661, 0.0548], ["Si", 0.3342, 0.5003, 0.0545], ["Si", 0.5, 0.8332, 0.0562], ["Si", 0.5, 0.3332, 0.0546], ["Si", 0.6665, 0.6662, 0.0551], ["Si", 0.8345, 0.001, 0.0552], ["Si", 0.6672, 0.1671, 0.0557], ["Si", 0.8336, 0.5, 0.0553], ["Si", 0.0007, 0.8335, 0.0553], ["Si", 0.0006, 0.3335, 0.0551], ["C", 0.1667, 0.5, 0.069], ["C", 0.3333, 0.8333, 0.069], ["C", 0.1667, 1.0, 0.069], ["C", 0.3333, 0.3333, 0.069], ["C", 0.5, 0.6667, 0.069], ["C", 0.5, 0.1667, 0.069], ["C", 0.6667, 0.5, 0.069], ["C", 0.8333, 0.8333, 0.069], ["C", 0.6667, 1.0, 0.069], ["C", 0.8333, 0.3333, 0.069], ["C", 0.0, 0.6667, 0.069], ["C", 0.0, 0.1667, 0.069], ["Si", 0.1667, 0.5, 0.1107], ["Si", 0.3333, 0.8333, 0.1107], ["Si", 0.1667, 1.0, 0.1107], ["Si", 0.3333, 0.3333, 0.1107], ["Si", 0.5, 0.6667, 0.1107], ["Si", 0.5, 0.1667, 0.1107], ["Si", 0.6667, 0.5, 0.1107], ["Si", 0.8333, 0.8333, 0.1107], ["Si", 0.6667, 1.0, 0.1107], ["Si", 0.8333, 0.3333, 0.1107], ["Si", 0.0, 0.6667, 0.1107], ["Si", 0.0, 0.1667, 0.1107], ["C", 0.1667, 0.6667, 0.1245], ["C", 0.3333, 0.0, 0.1245], ["C", 0.1667, 0.1667, 0.1245], ["C", 0.3333, 0.5, 0.1245], ["C", 0.5, 0.8333, 0.1245], ["C", 0.5, 0.3333, 0.1245], ["C", 0.6667, 0.6667, 0.1245], ["C", 0.8333, 0.0, 0.1245], ["C", 0.6667, 0.1667, 0.1245], ["C", 0.8333, 0.5, 0.1245], ["C", 0.0, 0.8333, 0.1245], ["C", 0.0, 0.3333, 0.1245], ["Si", 0.1667, 0.6667, 0.166], ["Si", 0.3333, 0.0, 0.166], ["Si", 0.1667, 0.1667, 0.166], ["Si", 0.3333, 0.5, 0.166], ["Si", 0.5, 0.8333, 0.166], ["Si", 0.5, 0.3333, 0.166], ["Si", 0.6667, 0.6667, 0.166], ["Si", 0.8333, 0.0, 0.166], ["Si", 0.6667, 0.1667, 0.166], ["Si", 0.8333, 0.5, 0.166], ["Si", 0.0, 0.8333, 0.166], ["Si", 0.0, 0.3333, 0.166], ["C", 1.0, 0.5, 0.1797], ["C", 0.1667, 0.8333, 0.1797], ["C", 0.0, 0.0, 0.1797], ["C", 0.1667, 0.3333, 0.1797], ["C", 0.3333, 0.6667, 0.1797], ["C", 0.3333, 0.1667, 0.1797], ["C", 0.5, 0.5, 0.1797], ["C", 0.6667, 0.8333, 0.1797], ["C", 0.5, 1.0, 0.1797], ["C", 0.6667, 0.3333, 0.1797], ["C", 0.8333, 0.6667, 0.1797], ["C", 0.8333, 0.1667, 0.1797], ["Si", 1.0, 0.5, 0.2213], ["Si", 0.1667, 0.8333, 0.2213], ["Si", 0.0, 0.0, 0.2213], ["Si", 0.1667, 0.3333, 0.2213], ["Si", 0.3333, 0.6667, 0.2213], ["Si", 0.3333, 0.1667, 0.2213], ["Si", 0.5, 0.5, 0.2213], ["Si", 0.6667, 0.8333, 0.2213], ["Si", 0.5, 1.0, 0.2213], ["Si", 0.6667, 0.3333, 0.2213], ["Si", 0.8333, 0.6667, 0.2213], ["Si", 0.8333, 0.1667, 0.2213], ["C", 0.1667, 0.6667, 0.2352], ["C", 0.3333, 0.0, 0.2352], ["C", 0.1667, 0.1667, 0.2352], ["C", 0.3333, 0.5, 0.2352], ["C", 0.5, 0.8333, 0.2352], ["C", 0.5, 0.3333, 0.2352], ["C", 0.6667, 0.6667, 0.2352], ["C", 0.8333, 0.0, 0.2352], ["C", 0.6667, 0.1667, 0.2352], ["C", 0.8333, 0.5, 0.2352], ["C", 0.0, 0.8333, 0.2352], ["C", 0.0, 0.3333, 0.2352], ["H", 0.1667, 0.6667, 0.2587], ["H", 0.3333, 0.0, 0.2587], ["H", 0.1667, 0.1667, 0.2587], ["H", 0.3333, 0.5, 0.2587], ["H", 0.5, 0.8333, 0.2587], ["H", 0.5, 0.3333, 0.2587], ["H", 0.6667, 0.6667, 0.2587], ["H", 0.8333, 0.0, 0.2587], ["H", 0.6667, 0.1667, 0.2587], ["H", 0.8333, 0.5, 0.2587], ["H", 0.0, 0.8333, 0.2587], ["H", 0.0, 0.3333, 0.2587], ["Ti", 0.3968, 0.3397, 0.8257], ["O", 0.7324, 0.0562, 0.7498], ["O", 0.6889, 0.3316, 0.9641], ["O", 0.5031, 0.5145, 0.6367], ["Si", 0.7914, 0.4592, 0.7271], ["Ti", 0.3404, 0.8436, 0.8488], ["O", 0.4209, 0.5104, 0.8465], ["O", 0.5098, 0.9922, 0.9665], ["Ti", 0.1214, 0.0155, 0.7405], ["O", 0.4191, 0.3712, 0.6922], ["O", 0.7429, 0.3244, 0.8579], ["O", 0.4439, 0.2129, 0.8072], ["O", 0.3859, 0.4942, 0.7441], ["O", 0.7953, 0.2535, 0.6836], ["Si", 0.674, 0.6001, 0.8082], ["O", 0.3331, 0.0501, 0.9075], ["O", 0.988, 0.4782, 0.6387], ["O", 0.4773, 0.0337, 0.7553], ["O", 0.342, 0.2044, 0.6395], ["Ti", 0.006, 0.7954, 0.8683], ["O", 0.3254, 0.7482, 0.8826], ["O", 0.141, 0.1217, 0.9138], ["O", 0.9711, 0.7853, 0.6845], ["O", 0.0595, 0.9064, 0.7733], ["O", 0.2423, 0.9455, 0.7227], ["O", 0.0115, 0.3336, 0.8467], ["O", 0.1966, 0.8796, 0.8567], ["Si", 0.5722, 0.6548, 0.6575], ["O", 0.1934, 0.0832, 0.6855], ["Si", 0.7465, 0.4762, 0.8675], ["Ti", 0.8808, 0.8079, 0.9377], ["O", 0.3825, 0.7262, 0.8237], ["O", 0.4712, 0.9014, 0.7073], ["O", 0.6582, 0.8477, 0.9661], ["Ti", 0.7884, 0.9383, 0.8528], ["O", 0.8006, 0.0859, 0.8756], ["O", 0.9829, 0.9998, 0.64], ["Ti", 0.5575, 0.5337, 0.9217], ["O", 0.5187, 0.4798, 0.7961], ["O", 0.6508, 0.7371, 0.8203], ["O", 0.1189, 0.469, 0.7641], ["O", 0.9742, 0.4733, 0.9635], ["O", 0.8454, 0.6714, 0.9647], ["O", 0.6828, 0.6382, 0.6804], ["Si", 0.4651, 0.748, 0.8961], ["Si", 0.8317, 0.6343, 0.6729], ["O", 0.5011, 0.0186, 0.8442], ["O", 0.7221, 0.2963, 0.7405], ["Si", 0.3666, 0.9036, 0.7335], ["O", 0.2239, 0.322, 0.8029], ["O", 0.7004, 0.5232, 0.8367], ["O", 0.8215, 0.3237, 0.9149], ["O", 0.6563, 0.3134, 0.6371], ["O", 0.635, 0.7395, 0.7318], ["O", 0.913, 0.0498, 0.824], ["Ti", 0.3232, 0.1892, 0.8861], ["O", 0.9927, 0.9742, 0.9627], ["Ti", 0.6339, 0.1751, 0.6631], ["Ti", 0.9732, 0.04, 0.6795], ["Ti", 0.1864, 0.3028, 0.9245], ["O", 0.9691, 0.7984, 0.828], ["Ti", 0.0746, 0.2242, 0.8315], ["O", 0.3721, 0.7059, 0.964], ["O", 0.0657, 0.673, 0.79], ["O", 0.0252, 0.2194, 0.6867], ["O", 0.0287, 0.8349, 0.9134], ["O", 0.6483, 0.801, 0.6377], ["O", 0.655, 0.4734, 0.8959], ["O", 0.1787, 0.2002, 0.7486], ["O", 0.171, 0.8672, 0.6387], ["Ti", 0.406, 0.796, 0.6705], ["Si", 0.6531, 0.1461, 0.7602], ["O", 0.8074, 0.6624, 0.7852], ["Ti", 0.2025, 0.9991, 0.9376], ["Si", 0.1022, 0.6123, 0.7599], ["Ti", 0.8931, 0.279, 0.8814], ["O", 0.8351, 0.6429, 0.6377], ["O", 0.9499, 0.9678, 0.7231], ["Si", 0.3614, 0.2189, 0.6754], ["O", 0.8329, 0.189, 0.9641], ["O", 0.473, 0.1582, 0.6827], ["Si", 0.518, 0.8553, 0.9535], ["O", 0.9163, 0.6012, 0.8729], ["O", 0.3127, 0.1477, 0.9636], ["O", 0.9567, 0.5618, 0.7397], ["O", 0.179, 0.8544, 0.9636], ["O", 0.4282, 0.5967, 0.9101], ["O", 0.5714, 0.7862, 0.8664], ["O", 0.063, 0.3267, 0.9024], ["Ti", 0.5804, 0.1987, 0.8286], ["O", 0.5097, 0.9848, 0.641], ["O", 0.2594, 0.743, 0.748], ["Ti", 0.7489, 0.9262, 0.7255], ["Ti", 0.5342, 0.5432, 0.718], ["O", 0.129, 0.3302, 0.6374], ["Si", 0.9786, 0.762, 0.7944], ["Ti", 0.1644, 0.8815, 0.678], ["O", 0.8878, 0.8822, 0.873], ["Ti", 0.9661, 0.3148, 0.6588], ["O", 0.4696, 0.2702, 0.8584], ["O", 0.7736, 0.9593, 0.6867], ["O", 0.8223, 0.1697, 0.6359], ["O", 0.6756, 0.1877, 0.7952], ["O", 0.3393, 0.6862, 0.6368], ["O", 0.4674, 0.6629, 0.6824], ["Si", 0.8302, 0.3304, 0.9499], ["O", 0.821, 0.501, 0.6915], ["O", 0.5199, 0.5037, 0.9616], ["O", 0.1684, 0.331, 0.9633], ["O", 0.7091, 0.7227, 0.9192], ["Si", 0.4905, 0.6757, 0.837], ["O", 0.5405, 0.8796, 0.9188], ["O", 0.3747, 0.3471, 0.9095], ["Ti", 0.2281, 0.3794, 0.7636], ["O", 0.2288, 0.7536, 0.6829], ["O", 0.6652, 0.5012, 0.7334], ["O", 0.2083, 0.2039, 0.8533]]}, "definitions": "The barrier for holes is the channel's valence edge less the insulator's, and that for electrons is the insulator's conduction edge less the channel's. By our own rule, the glass's valence edge passes over one filled level for every 20 anions, which in oxides usually puts it 0.2 to 0.7 eV under the highest, and with nitrogen can put it further. Its conduction edge passes over up to as many empty levels that are spread over fewer than ten atoms.", "notes_on_the_results": {"known_limit": "Against 12 measured cases on GaN and SiC, ten of this method's conduction edges were within about 0.8 eV, as often high as low. MgO's was about 3 eV too low, and that of an oxide of Al and Ti 1.5 eV too high. So a change in the barrier for electrons between insulators was no better than predicting none. "}, "run_times": ["r²SCAN and HSE06 on the channel's crystal (8 atoms): 8 s on 16 vCPUs (Intel Xeon).", "melt, quench and vibrations of the glass with PET-MAD, 6 runs (105 atoms): 3,016 to 3,149 s each on 4 vCPUs (AMD EPYC).", "r²SCAN relaxation of the glass in the DFT code, 6 runs (105 atoms): 225 to 812 s each on 16 vCPUs (AMD EPYC, Intel Xeon).", "levels of the glass in the DFT code, once with HSE06 and twice with dielectric-dependent PBE0, 6 runs (105 atoms): 251 to 456 s each on 16 vCPUs (AMD EPYC, Intel Xeon).", "melt and quench of the insulator on the channel with PET-MAD, 10 runs (285 atoms): 754 to 2,300 s each on 16 vCPUs (AMD EPYC, Intel Xeon).", "r²SCAN relaxation of the stack in the DFT code, 10 runs (381 atoms): 159 to 376 s each on 16 vCPUs (AMD EPYC, Intel Xeon)."]}